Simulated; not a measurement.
{"formula": "NiPt", "space_group": "Cmcm", "property": "optical response and colour of a metal", "method": {"name": "r²SCAN", "program": "dft", "known_error": "In our tests on 21 metals, its reflectance near 633 nm missed the measured one by 4 percentage points in the median, but by 19 to 28 in copper, TiN and AuAl₂, and in an earlier test by 38 in VN."}, "notes": ["The spectrum is that of independent particles, without local fields or spin–orbit coupling. The free electrons' damping isn't calculated, but taken as 0.1 eV. The transitions between bands are smeared by 0.1 eV, and their lifetimes, which would smooth peaks and dips, are left out.", "A reflectance is a flat surface's at normal incidence, and the colour is that of its mirror reflection in daylight. They and ε are means over polarisations. The film is free-standing and has that mean ε, and the sunlight is AM1.5G. The sphere is far smaller than the wavelength, and a value for a range is a mean over photon energy.", "These are the figures of the magnetic order that is given, and can change much with that order. The plasma energy and colour can be far off if the moments are false.", "The lowest plasmon is taken as the first energy at which ε₁ rises through zero with an ε₂ under 2, or under 5 if that zero is sharp.", "The remaining notes are on the crystal's structure and ground state.", "r²SCAN can give a metal moments that are too large, or that the real one lacks, and can choose the wrong order."], "caution": "The crystal's structure or ground state is in some doubt; see the notes after the results.", "values": {"unscreened_plasma_energy_of_free_electrons_eV": 5.84, "least_unscreened_plasma_energy_over_polarisations_eV": 4.98, "polarisation_of_plasmon_and_onset": "along a", "lowest_plasmon_eV": null, "interband_onset_eV": null, "reflectance_percent": {"450 nm": 64, "550 nm": 66, "633 nm": 65, "650 nm": 65}, "permittivity_at_633_nm": {"ε1": -8.3, "ε2": 27}, "interband_ε2": {"0.5 eV": 92, "0.75 eV": 60, "1 eV": 48, "1.25 eV": 40, "1.5 eV": 31, "2 eV": 27, "3 eV": 14, "5 eV": 4.9}, "plasmonic_quality_−ε1/ε2_at_633_nm": 0.31, "colour_CIELAB": {"L*": 85, "a*": -1, "b*": 2, "C*": 2}, "sunlight_absorbed_by_an_opaque_piece_percent": 30, "daylight_through_a_10_nm_film_percent": 17, "width_of_hyperbolic_range_eV": 0.0, "absorption_of_a_small_sphere_in_water_um2_per_um3": {"400 to 700 nm": 13, "700 to 1350 nm": 3.6}, "mean_interband_ε2_from_800_to_2500_nm": 51}, "structure": {"cell": {"a": 2.691, "b": 9.783, "c": 4.042}, "sites": [["Ni", "4c", 0, 0.0722, 0.25], ["Pt", "4c", 0, 0.3323, 0.25]], "relaxed_in": "r²SCAN", "starting_structure": "a calculated one from the Alexandria database"}, "ground_state": {"method": "r²SCAN", "program": "dft", "energy_above_hull_meV_per_atom": 93, "magnetic_order": "ferromagnetic"}, "notes_on_the_results": {"notes": ["The free electrons' plasma energy is 5.84 eV (6.7 along a, 5.0 along b and 5.7 along c). The plasmon is given for light polarised along a, where the crystal conducts best. That polarisation's ε₁ first rises through zero at 5.93 eV, but with an ε₂ of 3.9 that is too damped to count as a plasmon. With such a loss a zero counts only if its width is under a fifth of its energy, and this one's width is 2.73 eV. That polarisation has no plasmon up to 24 eV.", "For light polarised along a, the ε₂ of the transitions between bands is already over 1 at 0.3 eV, the lowest energy that is looked at, so no onset is given.", "The absorption of a small sphere of it in water has no strong, clear peak between 0.5 and 5 eV, but rises to 104 μm² per μm³ by 5 eV. The sphere's plasmon needs ε₁ near −3.5 and a small ε₂.", "From 5.94 eV to 6.50 eV, ε₁ is negative for one polarisation and positive for another, and that is the widest of several such stretches. But to count as hyperbolic it has to be larger in size than ε₂ in both, and no such range is 0.05 eV wide. Within that stretch it comes nearest at 6.28 eV, where ε is 0.60 + 4.1i along a, −0.52 + 3.6i along b and −0.04 + 3.5i along c.", "The remaining notes are on the crystal's structure and ground state.", "The crystal lies 93 meV per atom above another structure of this formula, one from the Materials Project in space group P4/mmm."]}, "run_times": {"this_property": ["r²SCAN single point with independent-particle optics (4 atoms, 4,160 k-points, 2,080-point k-mesh for the optics, 78 bands, k·p interpolation between the k-points, spin-polarised): 64 s on 16 vCPUs (AMD EPYC)."]}}